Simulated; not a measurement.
{"material": "amorphous Zr₀.₈Hf₀.₂O₂ on GaN", "family": "amorphous insulators on GaN and silicon carbide", "design": {"channel": "GaN", "host": "Zr", "guest": "Hf", "share": 0.2, "nitrogen": 0}, "what": "one periodic stack of amorphous Zr₀.₈Hf₀.₂O₂ and GaN(0001), with two interfaces", "formula": "Ga120Hf7Zr28H18N120O79", "method": "Quenched from the melt with the learned potential PET-MAD, and partly relaxed in r²SCAN with the channel's inner planes held. The barriers use this stack's line-up, HSE06 edges for the channel, and dielectric-dependent PBE0 edges for the vibrating glass. The channel is two mirrored halves, whose backs are capped with hydrogen and face each other across a gap.", "check_against_measurements": {"summary": "Barriers for holes were compared with 18 photoemission values from three groups, mostly of simple oxides on GaN. A change of insulator within one group's values was 0.63 eV off, against 1.03 eV for predicting no change, but among the metal oxides alone it was hardly better than predicting no change. Barriers for electrons failed the same check (1.6 eV off, no better than no change), and oxynitrides, the interface's own dipole and the other properties are unchecked.", "properties": {"barrier for holes": {"bar": "missed, with an error in a change of 0.63 eV, where 0.5 was allowed and predicting no change gives 1.03", "least_change_taken_as_resolved": "0.65 eV"}}, "failed": {"barrier for electrons": "an error in a change of 1.63 eV, against a bar of 0.50 and 1.60 for predicting no change"}}, "caveats": ["The hybrid's gaps of these glasses can miss those of real films by about 2 eV either way. Silica's is 9.9 eV against a measured 8.9 (Afanas'ev and Stesmans, 2000), and MgO's barriers on GaN are 2.3 eV for holes and 0.1 for electrons, against a measured 1.2 and 2.8 (Supardan and colleagues, 2019)."], "caution": "Some of these results are doubtful; see the notes after them.", "against_photoemission": "This very pair wasn't compared. In the check's ZrO₂ on GaN, the insulator's conduction edge over the channel's valence edge is 0.32 eV below one group's measured value, and the barrier for holes is 0.75 eV above one group's measured value. This design may miss by another amount.", "quench_ps": 13.8, "barriers_ev": {"electrons": 0.995, "holes": 1.377}, "r2scan_gap_at_one_k_point_ev": 2.082, "largest_force_left_ev_angstrom": 0.063, "structure_from_learned_potential": {"lattice_angstrom": [[9.567, 5.524, 0.0], [-9.567, 5.524, 0.0], [0.0, 0.0, 44.526]], "sites_fractional": [["Ga", 0.0032, 0.5033, 0.6303], ["Ga", 0.1718, 0.837, 0.6293], ["Ga", 0.0051, 0.0043, 0.6303], ["Ga", 0.1683, 0.3372, 0.6294], ["Ga", 0.335, 0.6682, 0.6306], ["Ga", 0.334, 0.1687, 0.6273], ["Ga", 0.5033, 0.5056, 0.6287], ["Ga", 0.672, 0.8377, 0.6316], ["Ga", 0.5032, 0.0062, 0.6313], ["Ga", 0.671, 0.34, 0.6299], ["Ga", 0.8366, 0.6704, 0.6292], ["Ga", 0.8353, 0.1704, 0.63], ["N", 0.1686, 0.6675, 0.6152], ["N", 0.3378, 0.0028, 0.6149], ["N", 0.1671, 0.1702, 0.6152], ["N", 0.3341, 0.5024, 0.6148], ["N", 0.5039, 0.8374, 0.6176], ["N", 0.5033, 0.3375, 0.6153], ["N", 0.6713, 0.6731, 0.6155], ["N", 0.8375, 0.004, 0.6162], ["N", 0.6699, 0.1724, 0.6158], ["N", 0.8376, 0.5042, 0.6158], ["N", 0.004, 0.8374, 0.6158], ["N", 0.0012, 0.3365, 0.6157], ["Ga", 0.1669, 0.6663, 0.5718], ["Ga", 0.3343, 0.9998, 0.5715], ["Ga", 0.1662, 0.167, 0.5715], ["Ga", 0.3332, 0.5004, 0.5716], ["Ga", 0.5006, 0.8338, 0.5728], ["Ga", 0.5008, 0.3342, 0.5716], ["Ga", 0.6673, 0.668, 0.5718], ["Ga", 0.8338, 0.0003, 0.5722], ["Ga", 0.667, 0.1674, 0.5721], ["Ga", 0.8341, 0.5004, 0.5718], ["Ga", 0.0007, 0.834, 0.5719], ["Ga", 0.0001, 0.3338, 0.5719], ["N", 0.0, 0.5, 0.5574], ["N", 0.1667, 0.8333, 0.5574], ["N", 0.0, 0.0, 0.5574], ["N", 0.1667, 0.3333, 0.5574], ["N", 0.3333, 0.6667, 0.5574], ["N", 0.3333, 0.1667, 0.5574], ["N", 0.5, 0.5, 0.5574], ["N", 0.6667, 0.8333, 0.5574], ["N", 0.5, 0.0, 0.5574], ["N", 0.6667, 0.3333, 0.5574], ["N", 0.8333, 0.6667, 0.5574], ["N", 0.8333, 0.1667, 0.5574], ["Ga", 0.0, 0.5, 0.5135], ["Ga", 0.1667, 0.8333, 0.5135], ["Ga", 0.0, 0.0, 0.5135], ["Ga", 0.1667, 0.3333, 0.5135], ["Ga", 0.3333, 0.6667, 0.5135], ["Ga", 0.3333, 0.1667, 0.5135], ["Ga", 0.5, 0.5, 0.5135], ["Ga", 0.6667, 0.8333, 0.5135], ["Ga", 0.5, 0.0, 0.5135], ["Ga", 0.6667, 0.3333, 0.5135], ["Ga", 0.8333, 0.6667, 0.5135], ["Ga", 0.8333, 0.1667, 0.5135], ["N", 0.1667, 0.6667, 0.4991], ["N", 0.3333, 1.0, 0.4991], ["N", 0.1667, 0.1667, 0.4991], ["N", 0.3333, 0.5, 0.4991], ["N", 0.5, 0.8333, 0.4991], ["N", 0.5, 0.3333, 0.4991], ["N", 0.6667, 0.6667, 0.4991], ["N", 0.8333, 1.0, 0.4991], ["N", 0.6667, 0.1667, 0.4991], ["N", 0.8333, 0.5, 0.4991], ["N", 0.0, 0.8333, 0.4991], ["N", 1.0, 0.3333, 0.4991], ["Ga", 0.1667, 0.6667, 0.4552], ["Ga", 0.3333, 1.0, 0.4552], ["Ga", 0.1667, 0.1667, 0.4552], ["Ga", 0.3333, 0.5, 0.4552], ["Ga", 0.5, 0.8333, 0.4552], ["Ga", 0.5, 0.3333, 0.4552], ["Ga", 0.6667, 0.6667, 0.4552], ["Ga", 0.8333, 1.0, 0.4552], ["Ga", 0.6667, 0.1667, 0.4552], ["Ga", 0.8333, 0.5, 0.4552], ["Ga", 0.0, 0.8333, 0.4552], ["Ga", 1.0, 0.3333, 0.4552], ["N", 0.0, 0.5, 0.4408], ["N", 0.1667, 0.8333, 0.4408], ["N", 0.0, 0.0, 0.4408], ["N", 0.1667, 0.3333, 0.4408], ["N", 0.3333, 0.6667, 0.4408], ["N", 0.3333, 0.1667, 0.4408], ["N", 0.5, 0.5, 0.4408], ["N", 0.6667, 0.8333, 0.4408], ["N", 0.5, 0.0, 0.4408], ["N", 0.6667, 0.3333, 0.4408], ["N", 0.8333, 0.6667, 0.4408], ["N", 0.8333, 0.1667, 0.4408], ["Ga", 0.0, 0.5, 0.3968], ["Ga", 0.1667, 0.8333, 0.3968], ["Ga", 0.0, 0.0, 0.3968], ["Ga", 0.1667, 0.3333, 0.3968], ["Ga", 0.3333, 0.6667, 0.3968], ["Ga", 0.3333, 0.1667, 0.3968], ["Ga", 0.5, 0.5, 0.3968], ["Ga", 0.6667, 0.8333, 0.3968], ["Ga", 0.5, 0.0, 0.3968], ["Ga", 0.6667, 0.3333, 0.3968], ["Ga", 0.8333, 0.6667, 0.3968], ["Ga", 0.8333, 0.1667, 0.3968], ["N", 0.1667, 0.6667, 0.3824], ["N", 0.3333, 1.0, 0.3824], ["N", 0.1667, 0.1667, 0.3824], ["N", 0.3333, 0.5, 0.3824], ["N", 0.5, 0.8333, 0.3824], ["N", 0.5, 0.3333, 0.3824], ["N", 0.6667, 0.6667, 0.3824], ["N", 0.8333, 1.0, 0.3824], ["N", 0.6667, 0.1667, 0.3824], ["N", 0.8333, 0.5, 0.3824], ["N", 0.0, 0.8333, 0.3824], ["N", 1.0, 0.3333, 0.3824], ["H", 0.3333, 1.0, 0.3595], ["H", 0.1667, 0.1667, 0.3595], ["H", 0.3333, 0.5, 0.3595], ["H", 0.5, 0.8333, 0.3595], ["H", 0.6667, 0.6667, 0.3595], ["H", 0.6667, 0.1667, 0.3595], ["H", 0.8333, 0.5, 0.3595], ["H", 0.0, 0.8333, 0.3595], ["H", 1.0, 0.3333, 0.3595], ["Ga", 0.9942, 0.4984, 0.0008], ["Ga", 0.1637, 0.8334, 0.999], ["Ga", 0.9952, 0.9971, 0.0011], ["Ga", 0.1659, 0.3365, 0.9986], ["Ga", 0.3272, 0.6672, 0.9987], ["Ga", 0.3308, 0.1659, 0.9991], ["Ga", 0.5007, 0.5014, 0.9979], ["Ga", 0.6581, 0.83, 0.0017], ["Ga", 0.4937, 0.9998, 0.9999], ["Ga", 0.6653, 0.3344, 0.9974], ["Ga", 0.832, 0.6682, 0.0016], ["Ga", 0.8306, 0.1651, 0.9986], ["N", 0.1618, 0.6668, 0.0143], ["N", 0.3285, 0.0011, 0.0147], ["N", 0.1642, 0.1679, 0.0129], ["N", 0.3343, 0.5032, 0.013], ["N", 0.4917, 0.8328, 0.0144], ["N", 0.4977, 0.333, 0.0129], ["N", 0.6621, 0.6647, 0.0148], ["N", 0.8292, 0.9978, 0.0148], ["N", 0.664, 0.1671, 0.013], ["N", 0.8275, 0.4977, 0.0144], ["N", 0.9993, 0.8336, 0.015], ["N", 0.9978, 0.331, 0.014], ["Ga", 0.1664, 0.6671, 0.058], ["Ga", 0.3325, 0.0002, 0.0582], ["Ga", 0.1669, 0.1673, 0.0577], ["Ga", 0.334, 0.5008, 0.0574], ["Ga", 0.4983, 0.8331, 0.0582], ["Ga", 0.5002, 0.3335, 0.0573], ["Ga", 0.6656, 0.6659, 0.0584], ["Ga", 0.833, 0.0001, 0.0583], ["Ga", 0.6666, 0.1671, 0.0574], ["Ga", 0.8322, 0.499, 0.0581], ["Ga", 0.0006, 0.8334, 0.0585], ["Ga", 0.9998, 0.3325, 0.0578], ["N", 0.0, 0.5, 0.0727], ["N", 0.1667, 0.8333, 0.0727], ["N", 0.0, 0.0, 0.0727], ["N", 0.1667, 0.3333, 0.0727], ["N", 0.3333, 0.6667, 0.0727], ["N", 0.3333, 0.1667, 0.0727], ["N", 0.5, 0.5, 0.0727], ["N", 0.6667, 0.8333, 0.0727], ["N", 0.5, 0.0, 0.0727], ["N", 0.6667, 0.3333, 0.0727], ["N", 0.8333, 0.6667, 0.0727], ["N", 0.8333, 0.1667, 0.0727], ["Ga", 0.0, 0.5, 0.1167], ["Ga", 0.1667, 0.8333, 0.1167], ["Ga", 0.0, 0.0, 0.1167], ["Ga", 0.1667, 0.3333, 0.1167], ["Ga", 0.3333, 0.6667, 0.1167], ["Ga", 0.3333, 0.1667, 0.1167], ["Ga", 0.5, 0.5, 0.1167], ["Ga", 0.6667, 0.8333, 0.1167], ["Ga", 0.5, 0.0, 0.1167], ["Ga", 0.6667, 0.3333, 0.1167], ["Ga", 0.8333, 0.6667, 0.1167], ["Ga", 0.8333, 0.1667, 0.1167], ["N", 0.1667, 0.6667, 0.131], ["N", 0.3333, 1.0, 0.131], ["N", 0.1667, 0.1667, 0.131], ["N", 0.3333, 0.5, 0.131], ["N", 0.5, 0.8333, 0.131], ["N", 0.5, 0.3333, 0.131], ["N", 0.6667, 0.6667, 0.131], ["N", 0.8333, 1.0, 0.131], ["N", 0.6667, 0.1667, 0.131], ["N", 0.8333, 0.5, 0.131], ["N", 0.0, 0.8333, 0.131], ["N", 1.0, 0.3333, 0.131], ["Ga", 0.1667, 0.6667, 0.175], ["Ga", 0.3333, 1.0, 0.175], ["Ga", 0.1667, 0.1667, 0.175], ["Ga", 0.3333, 0.5, 0.175], ["Ga", 0.5, 0.8333, 0.175], ["Ga", 0.5, 0.3333, 0.175], ["Ga", 0.6667, 0.6667, 0.175], ["Ga", 0.8333, 1.0, 0.175], ["Ga", 0.6667, 0.1667, 0.175], ["Ga", 0.8333, 0.5, 0.175], ["Ga", 0.0, 0.8333, 0.175], ["Ga", 1.0, 0.3333, 0.175], ["N", 0.0, 0.5, 0.1894], ["N", 0.1667, 0.8333, 0.1894], ["N", 0.0, 0.0, 0.1894], ["N", 0.1667, 0.3333, 0.1894], ["N", 0.3333, 0.6667, 0.1894], ["N", 0.3333, 0.1667, 0.1894], ["N", 0.5, 0.5, 0.1894], ["N", 0.6667, 0.8333, 0.1894], ["N", 0.5, 0.0, 0.1894], ["N", 0.6667, 0.3333, 0.1894], ["N", 0.8333, 0.6667, 0.1894], ["N", 0.8333, 0.1667, 0.1894], ["Ga", 0.0, 0.5, 0.2333], ["Ga", 0.1667, 0.8333, 0.2333], ["Ga", 0.0, 0.0, 0.2333], ["Ga", 0.1667, 0.3333, 0.2333], ["Ga", 0.3333, 0.6667, 0.2333], ["Ga", 0.3333, 0.1667, 0.2333], ["Ga", 0.5, 0.5, 0.2333], ["Ga", 0.6667, 0.8333, 0.2333], ["Ga", 0.5, 0.0, 0.2333], ["Ga", 0.6667, 0.3333, 0.2333], ["Ga", 0.8333, 0.6667, 0.2333], ["Ga", 0.8333, 0.1667, 0.2333], ["N", 0.1667, 0.6667, 0.2477], ["N", 0.3333, 1.0, 0.2477], ["N", 0.1667, 0.1667, 0.2477], ["N", 0.3333, 0.5, 0.2477], ["N", 0.5, 0.8333, 0.2477], ["N", 0.5, 0.3333, 0.2477], ["N", 0.6667, 0.6667, 0.2477], ["N", 0.8333, 1.0, 0.2477], ["N", 0.6667, 0.1667, 0.2477], ["N", 0.8333, 0.5, 0.2477], ["N", 0.0, 0.8333, 0.2477], ["N", 1.0, 0.3333, 0.2477], ["H", 0.3333, 1.0, 0.2706], ["H", 0.1667, 0.1667, 0.2706], ["H", 0.3333, 0.5, 0.2706], ["H", 0.5, 0.8333, 0.2706], ["H", 0.6667, 0.6667, 0.2706], ["H", 0.6667, 0.1667, 0.2706], ["H", 0.8333, 0.5, 0.2706], ["H", 0.0, 0.8333, 0.2706], ["H", 1.0, 0.3333, 0.2706], ["O", 0.4958, 0.8649, 0.7302], ["O", 0.3563, 0.8049, 0.7936], ["O", 0.744, 0.6591, 0.7256], ["O", 0.6699, 0.3654, 0.6719], ["O", 0.8518, 0.5726, 0.8993], ["O", 0.826, 0.2344, 0.8494], ["Zr", 0.4984, 0.217, 0.6964], ["Zr", 0.3642, 0.0017, 0.818], ["O", 0.6231, 0.3738, 0.7298], ["Zr", 0.6568, 0.9998, 0.7022], ["O", 0.1964, 0.524, 0.7216], ["O", 0.8251, 0.6702, 0.9609], ["Zr", 0.8045, 0.965, 0.9399], ["O", 0.2417, 0.9604, 0.7784], ["O", 0.2942, 0.6675, 0.9571], ["O", 0.3893, 0.4149, 0.8435], ["O", 0.704, 0.4435, 0.8445], ["Zr", 0.7072, 0.5953, 0.9275], ["O", 0.7824, 0.4192, 0.785], ["Zr", 0.1446, 0.9895, 0.9315], ["O", 0.3686, 0.3172, 0.7134], ["O", 0.9933, 0.5605, 0.8453], ["O", 0.2389, 0.7722, 0.7392], ["Hf", 0.2456, 0.3617, 0.8098], ["O", 0.5217, 0.4885, 0.8969], ["Zr", 0.5074, 0.3387, 0.8626], ["O", 0.3259, 0.1671, 0.9555], ["O", 0.6419, 0.8255, 0.9608], ["O", 0.7079, 0.8694, 0.6736], ["O", 0.6504, 0.3252, 0.9551], ["Hf", 0.0714, 0.8013, 0.758], ["O", 0.5088, 0.4899, 0.9553], ["O", 0.1626, 0.3388, 0.6715], ["O", 0.8214, 0.1541, 0.7277], ["O", 0.9868, 0.0606, 0.8544], ["O", 0.8223, 0.0497, 0.8965], ["O", 0.508, 0.9722, 0.8413], ["O", 0.8713, 0.398, 0.7241], ["O", 0.983, 0.98, 0.9586], ["O", 0.0012, 0.5002, 0.6732], ["Zr", 0.0464, 0.231, 0.8848], ["Hf", 0.5315, 0.8106, 0.824], ["O", 0.3967, 0.1689, 0.8376], ["O", 0.9746, 0.36, 0.9005], ["O", 0.2025, 0.8258, 0.8407], ["Zr", 0.1274, 0.4982, 0.9334], ["O", 0.0943, 0.319, 0.8416], ["Hf", 0.1761, 0.648, 0.8203], ["O", 0.8346, 0.674, 0.6709], ["O", 0.8988, 0.7471, 0.8461], ["O", 0.0778, 0.19, 0.7907], ["O", 0.0192, 0.9982, 0.6727], ["O", 0.8992, 0.7573, 0.781], ["Zr", 0.5075, 0.4389, 0.7541], ["Zr", 0.7272, 0.764, 0.7664], ["O", 0.1447, 0.1666, 0.912], ["Zr", 0.9092, 0.1382, 0.8219], ["Zr", 0.8374, 0.5852, 0.811], ["O", 0.5288, 0.0058, 0.9071], ["Zr", 0.1643, 0.6767, 0.6965], ["O", 0.5334, 0.0426, 0.6722], ["O", 0.2329, 0.5213, 0.7897], ["O", 0.3469, 0.6539, 0.8415], ["O", 0.4955, 0.5279, 0.6687], ["O", 0.3192, 0.0599, 0.7209], ["O", 0.359, 0.3237, 0.7803], ["Hf", 0.8542, 0.8365, 0.6977], ["O", 0.8516, 0.1999, 0.7823], ["Zr", 0.5205, 0.1681, 0.9303], ["O", 0.4587, 0.9973, 0.9589], ["Zr", 0.3398, 0.3456, 0.9293], ["O", 0.7286, 0.9647, 0.8409], ["O", 0.2477, 0.9232, 0.9021], ["O", 0.1893, 0.8239, 0.6695], ["O", 0.4315, 0.737, 0.902], ["O", 0.1714, 0.8548, 0.9577], ["O", 0.248, 0.4283, 0.8991], ["Zr", 0.429, 0.5932, 0.8773], ["O", 0.0276, 0.9501, 0.7307], ["O", 0.9875, 0.4807, 0.9602], ["O", 0.8411, 0.1783, 0.6716], ["O", 0.5445, 0.7467, 0.7827], ["O", 0.6476, 0.5664, 0.7854], ["Zr", 0.348, 0.6679, 0.757], ["O", 0.049, 0.6519, 0.7885], ["Zr", 0.9351, 0.0948, 0.7555], ["Zr", 0.3443, 0.8295, 0.9264], ["O", 0.5312, 0.1051, 0.7824], ["O", 0.1944, 0.3678, 0.9569], ["O", 0.453, 0.5766, 0.7363], ["O", 0.9982, 0.8804, 0.8977], ["O", 0.4142, 0.2329, 0.9027], ["Zr", 0.8263, 0.8586, 0.8673], ["O", 0.8243, 0.134, 0.9581], ["O", 0.8325, 0.9517, 0.7884], ["O", 0.7712, 0.9092, 0.7299], ["O", 0.6082, 0.7133, 0.8508], ["O", 0.6533, 0.2548, 0.8881], ["Zr", 0.8481, 0.4139, 0.8758], ["O", 0.7339, 0.7711, 0.9079], ["O", 0.9939, 0.683, 0.7188], ["O", 0.5844, 0.1296, 0.7246], ["O", 0.3262, 0.1593, 0.6684], ["Hf", 0.8016, 0.5228, 0.705], ["Zr", 0.341, 0.4853, 0.6953], ["Zr", 0.408, 0.9806, 0.7492], ["O", 0.1499, 0.6592, 0.9047], ["Zr", 0.0653, 0.758, 0.8793], ["O", 0.0796, 0.2164, 0.7223], ["Zr", 0.7348, 0.2609, 0.7595], ["Zr", 0.9812, 0.3192, 0.7007], ["O", 0.3165, 0.6477, 0.6719], ["Zr", 0.6658, 0.0724, 0.8736], ["Hf", 0.1808, 0.119, 0.7039]]}, "structure_after_r2scan": {"lattice_angstrom": [[9.567, 5.524, 0.0], [-9.567, 5.524, 0.0], [0.0, 0.0, 44.526]], "sites_fractional": [["Ga", 0.0038, 0.5018, 0.6306], ["Ga", 0.173, 0.8359, 0.63], ["Ga", 0.0059, 0.0027, 0.6307], ["Ga", 0.1691, 0.3359, 0.6297], ["Ga", 0.3361, 0.6669, 0.6309], ["Ga", 0.335, 0.1676, 0.6277], ["Ga", 0.5044, 0.5045, 0.6292], ["Ga", 0.6734, 0.8368, 0.6316], ["Ga", 0.5046, 0.0054, 0.6314], ["Ga", 0.6718, 0.3387, 0.6299], ["Ga", 0.8378, 0.6689, 0.6293], ["Ga", 0.8363, 0.1691, 0.6303], ["N", 0.1696, 0.6665, 0.6157], ["N", 0.3387, 0.0016, 0.6152], ["N", 0.1682, 0.169, 0.6155], ["N", 0.3353, 0.5014, 0.6151], ["N", 0.505, 0.8366, 0.6178], ["N", 0.504, 0.3364, 0.6156], ["N", 0.6723, 0.6719, 0.6157], ["N", 0.8388, 0.0031, 0.6164], ["N", 0.671, 0.1713, 0.616], ["N", 0.8385, 0.5029, 0.6159], ["N", 0.0053, 0.8364, 0.616], ["N", 0.0023, 0.3356, 0.616], ["Ga", 0.167, 0.6663, 0.5721], ["Ga", 0.3343, 0.9996, 0.5717], ["Ga", 0.1663, 0.1669, 0.5716], ["Ga", 0.3333, 0.5003, 0.5718], ["Ga", 0.5007, 0.8338, 0.5728], ["Ga", 0.5009, 0.3341, 0.5717], ["Ga", 0.6674, 0.6679, 0.5719], ["Ga", 0.8341, 0.0003, 0.5723], ["Ga", 0.6671, 0.1672, 0.5721], ["Ga", 0.8343, 0.5003, 0.5718], ["Ga", 0.001, 0.834, 0.572], ["Ga", 0.0002, 0.3338, 0.572], ["N", 0.0, 0.5, 0.5574], ["N", 0.1667, 0.8333, 0.5574], ["N", 0.0, 0.0, 0.5574], ["N", 0.1667, 0.3333, 0.5574], ["N", 0.3333, 0.6667, 0.5574], ["N", 0.3333, 0.1667, 0.5574], ["N", 0.5, 0.5, 0.5574], ["N", 0.6667, 0.8333, 0.5574], ["N", 0.5, 0.0, 0.5574], ["N", 0.6667, 0.3333, 0.5574], ["N", 0.8333, 0.6667, 0.5574], ["N", 0.8333, 0.1667, 0.5574], ["Ga", 0.0, 0.5, 0.5135], ["Ga", 0.1667, 0.8333, 0.5135], ["Ga", 0.0, 0.0, 0.5135], ["Ga", 0.1667, 0.3333, 0.5135], ["Ga", 0.3333, 0.6667, 0.5135], ["Ga", 0.3333, 0.1667, 0.5135], ["Ga", 0.5, 0.5, 0.5135], ["Ga", 0.6667, 0.8333, 0.5135], ["Ga", 0.5, 0.0, 0.5135], ["Ga", 0.6667, 0.3333, 0.5135], ["Ga", 0.8333, 0.6667, 0.5135], ["Ga", 0.8333, 0.1667, 0.5135], ["N", 0.1667, 0.6667, 0.4991], ["N", 0.3333, 1.0, 0.4991], ["N", 0.1667, 0.1667, 0.4991], ["N", 0.3333, 0.5, 0.4991], ["N", 0.5, 0.8333, 0.4991], ["N", 0.5, 0.3333, 0.4991], ["N", 0.6667, 0.6667, 0.4991], ["N", 0.8333, 1.0, 0.4991], ["N", 0.6667, 0.1667, 0.4991], ["N", 0.8333, 0.5, 0.4991], ["N", 0.0, 0.8333, 0.4991], ["N", 1.0, 0.3333, 0.4991], ["Ga", 0.1667, 0.6667, 0.4552], ["Ga", 0.3333, 1.0, 0.4552], ["Ga", 0.1667, 0.1667, 0.4552], ["Ga", 0.3333, 0.5, 0.4552], ["Ga", 0.5, 0.8333, 0.4552], ["Ga", 0.5, 0.3333, 0.4552], ["Ga", 0.6667, 0.6667, 0.4552], ["Ga", 0.8333, 1.0, 0.4552], ["Ga", 0.6667, 0.1667, 0.4552], ["Ga", 0.8333, 0.5, 0.4552], ["Ga", 0.0, 0.8333, 0.4552], ["Ga", 1.0, 0.3333, 0.4552], ["N", 0.0, 0.5, 0.4408], ["N", 0.1667, 0.8333, 0.4408], ["N", 0.0, 0.0, 0.4408], ["N", 0.1667, 0.3333, 0.4408], ["N", 0.3333, 0.6667, 0.4408], ["N", 0.3333, 0.1667, 0.4408], ["N", 0.5, 0.5, 0.4408], ["N", 0.6667, 0.8333, 0.4408], ["N", 0.5, 0.0, 0.4408], ["N", 0.6667, 0.3333, 0.4408], ["N", 0.8333, 0.6667, 0.4408], ["N", 0.8333, 0.1667, 0.4408], ["Ga", 0.0, 0.5, 0.3968], ["Ga", 0.1667, 0.8333, 0.3968], ["Ga", 0.0, 0.0, 0.3968], ["Ga", 0.1667, 0.3333, 0.3968], ["Ga", 0.3333, 0.6667, 0.3968], ["Ga", 0.3333, 0.1667, 0.3968], ["Ga", 0.5, 0.5, 0.3968], ["Ga", 0.6667, 0.8333, 0.3968], ["Ga", 0.5, 0.0, 0.3968], ["Ga", 0.6667, 0.3333, 0.3968], ["Ga", 0.8333, 0.6667, 0.3968], ["Ga", 0.8333, 0.1667, 0.3968], ["N", 0.1667, 0.6667, 0.3824], ["N", 0.3333, 1.0, 0.3824], ["N", 0.1667, 0.1667, 0.3824], ["N", 0.3333, 0.5, 0.3824], ["N", 0.5, 0.8333, 0.3824], ["N", 0.5, 0.3333, 0.3824], ["N", 0.6667, 0.6667, 0.3824], ["N", 0.8333, 1.0, 0.3824], ["N", 0.6667, 0.1667, 0.3824], ["N", 0.8333, 0.5, 0.3824], ["N", 0.0, 0.8333, 0.3824], ["N", 1.0, 0.3333, 0.3824], ["H", 0.3333, 1.0, 0.3595], ["H", 0.1667, 0.1667, 0.3595], ["H", 0.3333, 0.5, 0.3595], ["H", 0.5, 0.8333, 0.3595], ["H", 0.6667, 0.6667, 0.3595], ["H", 0.6667, 0.1667, 0.3595], ["H", 0.8333, 0.5, 0.3595], ["H", 0.0, 0.8333, 0.3595], ["H", 1.0, 0.3333, 0.3595], ["Ga", 0.9944, 0.4963, 0.001], ["Ga", 0.1631, 0.8319, 0.9994], ["Ga", 0.9949, 0.9949, 0.0012], ["Ga", 0.1659, 0.3348, 0.999], ["Ga", 0.3268, 0.6656, 0.9991], ["Ga", 0.3303, 0.164, 0.9992], ["Ga", 0.5001, 0.4993, 0.998], ["Ga", 0.6584, 0.8283, 0.0019], ["Ga", 0.4931, 0.9979, 0.0001], ["Ga", 0.6644, 0.3318, 0.9979], ["Ga", 0.8308, 0.6656, 0.0018], ["Ga", 0.8306, 0.1629, 0.9991], ["N", 0.1615, 0.6652, 0.0145], ["N", 0.3284, 0.9996, 0.0148], ["N", 0.1639, 0.1659, 0.0131], ["N", 0.3342, 0.5018, 0.0132], ["N", 0.4919, 0.8315, 0.0144], ["N", 0.4972, 0.3312, 0.0132], ["N", 0.6614, 0.6627, 0.015], ["N", 0.8294, 0.9959, 0.0151], ["N", 0.6637, 0.165, 0.0132], ["N", 0.8277, 0.4957, 0.0144], ["N", 0.9981, 0.8313, 0.0152], ["N", 0.9979, 0.329, 0.0142], ["Ga", 0.1663, 0.6669, 0.0581], ["Ga", 0.3326, 0.0001, 0.0582], ["Ga", 0.1667, 0.167, 0.0577], ["Ga", 0.3341, 0.5007, 0.0575], ["Ga", 0.4983, 0.8331, 0.0582], ["Ga", 0.4999, 0.3333, 0.0574], ["Ga", 0.6654, 0.6656, 0.0584], ["Ga", 0.833, 0.9998, 0.0584], ["Ga", 0.6665, 0.1668, 0.0575], ["Ga", 0.8322, 0.4988, 0.0582], ["Ga", 0.0003, 0.8331, 0.0585], ["Ga", 0.9999, 0.3323, 0.058], ["N", 0.0, 0.5, 0.0727], ["N", 0.1667, 0.8333, 0.0727], ["N", 0.0, 0.0, 0.0727], ["N", 0.1667, 0.3333, 0.0727], ["N", 0.3333, 0.6667, 0.0727], ["N", 0.3333, 0.1667, 0.0727], ["N", 0.5, 0.5, 0.0727], ["N", 0.6667, 0.8333, 0.0727], ["N", 0.5, 0.0, 0.0727], ["N", 0.6667, 0.3333, 0.0727], ["N", 0.8333, 0.6667, 0.0727], ["N", 0.8333, 0.1667, 0.0727], ["Ga", 0.0, 0.5, 0.1167], ["Ga", 0.1667, 0.8333, 0.1167], ["Ga", 0.0, 0.0, 0.1167], ["Ga", 0.1667, 0.3333, 0.1167], ["Ga", 0.3333, 0.6667, 0.1167], ["Ga", 0.3333, 0.1667, 0.1167], ["Ga", 0.5, 0.5, 0.1167], ["Ga", 0.6667, 0.8333, 0.1167], ["Ga", 0.5, 0.0, 0.1167], ["Ga", 0.6667, 0.3333, 0.1167], ["Ga", 0.8333, 0.6667, 0.1167], ["Ga", 0.8333, 0.1667, 0.1167], ["N", 0.1667, 0.6667, 0.131], ["N", 0.3333, 1.0, 0.131], ["N", 0.1667, 0.1667, 0.131], ["N", 0.3333, 0.5, 0.131], ["N", 0.5, 0.8333, 0.131], ["N", 0.5, 0.3333, 0.131], ["N", 0.6667, 0.6667, 0.131], ["N", 0.8333, 1.0, 0.131], ["N", 0.6667, 0.1667, 0.131], ["N", 0.8333, 0.5, 0.131], ["N", 0.0, 0.8333, 0.131], ["N", 1.0, 0.3333, 0.131], ["Ga", 0.1667, 0.6667, 0.175], ["Ga", 0.3333, 1.0, 0.175], ["Ga", 0.1667, 0.1667, 0.175], ["Ga", 0.3333, 0.5, 0.175], ["Ga", 0.5, 0.8333, 0.175], ["Ga", 0.5, 0.3333, 0.175], ["Ga", 0.6667, 0.6667, 0.175], ["Ga", 0.8333, 1.0, 0.175], ["Ga", 0.6667, 0.1667, 0.175], ["Ga", 0.8333, 0.5, 0.175], ["Ga", 0.0, 0.8333, 0.175], ["Ga", 1.0, 0.3333, 0.175], ["N", 0.0, 0.5, 0.1894], ["N", 0.1667, 0.8333, 0.1894], ["N", 0.0, 0.0, 0.1894], ["N", 0.1667, 0.3333, 0.1894], ["N", 0.3333, 0.6667, 0.1894], ["N", 0.3333, 0.1667, 0.1894], ["N", 0.5, 0.5, 0.1894], ["N", 0.6667, 0.8333, 0.1894], ["N", 0.5, 0.0, 0.1894], ["N", 0.6667, 0.3333, 0.1894], ["N", 0.8333, 0.6667, 0.1894], ["N", 0.8333, 0.1667, 0.1894], ["Ga", 0.0, 0.5, 0.2333], ["Ga", 0.1667, 0.8333, 0.2333], ["Ga", 0.0, 0.0, 0.2333], ["Ga", 0.1667, 0.3333, 0.2333], ["Ga", 0.3333, 0.6667, 0.2333], ["Ga", 0.3333, 0.1667, 0.2333], ["Ga", 0.5, 0.5, 0.2333], ["Ga", 0.6667, 0.8333, 0.2333], ["Ga", 0.5, 0.0, 0.2333], ["Ga", 0.6667, 0.3333, 0.2333], ["Ga", 0.8333, 0.6667, 0.2333], ["Ga", 0.8333, 0.1667, 0.2333], ["N", 0.1667, 0.6667, 0.2477], ["N", 0.3333, 1.0, 0.2477], ["N", 0.1667, 0.1667, 0.2477], ["N", 0.3333, 0.5, 0.2477], ["N", 0.5, 0.8333, 0.2477], ["N", 0.5, 0.3333, 0.2477], ["N", 0.6667, 0.6667, 0.2477], ["N", 0.8333, 1.0, 0.2477], ["N", 0.6667, 0.1667, 0.2477], ["N", 0.8333, 0.5, 0.2477], ["N", 0.0, 0.8333, 0.2477], ["N", 1.0, 0.3333, 0.2477], ["H", 0.3333, 1.0, 0.2706], ["H", 0.1667, 0.1667, 0.2706], ["H", 0.3333, 0.5, 0.2706], ["H", 0.5, 0.8333, 0.2706], ["H", 0.6667, 0.6667, 0.2706], ["H", 0.6667, 0.1667, 0.2706], ["H", 0.8333, 0.5, 0.2706], ["H", 0.0, 0.8333, 0.2706], ["H", 1.0, 0.3333, 0.2706], ["O", 0.4985, 0.8579, 0.7306], ["O", 0.3589, 0.7996, 0.7934], ["O", 0.7471, 0.6523, 0.7256], ["O", 0.6708, 0.3581, 0.672], ["O", 0.8525, 0.5645, 0.9001], ["O", 0.8312, 0.2279, 0.8503], ["Zr", 0.5005, 0.2061, 0.6962], ["Zr", 0.3646, 0.9954, 0.8179], ["O", 0.6236, 0.364, 0.7298], ["Zr", 0.6592, 0.9936, 0.7026], ["O", 0.1963, 0.5171, 0.7217], ["O", 0.8185, 0.6613, 0.9613], ["Zr", 0.8053, 0.9623, 0.9396], ["O", 0.2417, 0.9516, 0.7786], ["O", 0.294, 0.6657, 0.9577], ["O", 0.3866, 0.4065, 0.8439], ["O", 0.7055, 0.4382, 0.8451], ["Zr", 0.7067, 0.5894, 0.9271], ["O", 0.7822, 0.4074, 0.7861], ["Zr", 0.1436, 0.9846, 0.9313], ["O", 0.3657, 0.3104, 0.7143], ["O", 0.9995, 0.556, 0.8465], ["O", 0.2402, 0.7652, 0.7394], ["Hf", 0.246, 0.3539, 0.8094], ["O", 0.5215, 0.4826, 0.8971], ["Zr", 0.5074, 0.3323, 0.8627], ["O", 0.3234, 0.1633, 0.9559], ["O", 0.6453, 0.8233, 0.9611], ["O", 0.708, 0.8638, 0.6736], ["O", 0.6468, 0.3178, 0.9558], ["Hf", 0.0707, 0.7935, 0.7579], ["O", 0.5062, 0.4841, 0.9556], ["O", 0.1631, 0.3343, 0.6718], ["O", 0.8237, 0.1476, 0.7279], ["O", 0.9865, 0.0526, 0.8546], ["O", 0.8226, 0.0458, 0.8965], ["O", 0.5059, 0.9636, 0.8418], ["O", 0.872, 0.391, 0.7246], ["O", 0.9818, 0.9753, 0.9589], ["O", 0.0007, 0.4953, 0.6736], ["Zr", 0.0445, 0.2257, 0.8845], ["Hf", 0.5321, 0.8045, 0.8238], ["O", 0.3957, 0.1592, 0.8389], ["O", 0.9751, 0.3552, 0.9012], ["O", 0.2055, 0.8198, 0.8408], ["Zr", 0.1294, 0.4937, 0.9335], ["O", 0.0963, 0.3115, 0.8413], ["Hf", 0.1759, 0.6413, 0.8202], ["O", 0.8369, 0.6687, 0.671], ["O", 0.8975, 0.7377, 0.8461], ["O", 0.0786, 0.1814, 0.7906], ["O", 0.0187, 0.9939, 0.673], ["O", 0.8991, 0.7507, 0.781], ["Zr", 0.5062, 0.4282, 0.7537], ["Zr", 0.7268, 0.7555, 0.766], ["O", 0.1404, 0.1614, 0.9125], ["Zr", 0.9102, 0.1298, 0.8219], ["Zr", 0.8356, 0.5772, 0.8105], ["O", 0.5337, 0.9996, 0.9076], ["Zr", 0.1656, 0.6717, 0.6965], ["O", 0.5328, 0.0392, 0.6726], ["O", 0.2362, 0.5159, 0.7901], ["O", 0.3471, 0.6505, 0.8419], ["O", 0.4971, 0.5204, 0.6695], ["O", 0.3224, 0.0562, 0.7216], ["O", 0.3647, 0.3155, 0.7816], ["Hf", 0.8549, 0.8301, 0.6974], ["O", 0.8508, 0.1896, 0.7826], ["Zr", 0.5224, 0.1635, 0.9301], ["O", 0.4584, 0.9937, 0.959], ["Zr", 0.3394, 0.3406, 0.9293], ["O", 0.7285, 0.9583, 0.8409], ["O", 0.2497, 0.9194, 0.9026], ["O", 0.188, 0.8208, 0.6703], ["O", 0.4303, 0.7258, 0.9031], ["O", 0.1681, 0.8531, 0.9584], ["O", 0.2473, 0.4232, 0.8994], ["Zr", 0.4274, 0.5859, 0.877], ["O", 0.0287, 0.9426, 0.7309], ["O", 0.9906, 0.4751, 0.9606], ["O", 0.8416, 0.1736, 0.672], ["O", 0.5448, 0.7368, 0.783], ["O", 0.6483, 0.5576, 0.7851], ["Zr", 0.3504, 0.6619, 0.757], ["O", 0.0472, 0.6447, 0.7889], ["Zr", 0.9361, 0.0862, 0.7555], ["Zr", 0.3469, 0.8249, 0.9264], ["O", 0.5312, 0.0973, 0.7828], ["O", 0.1962, 0.3649, 0.9575], ["O", 0.4538, 0.5686, 0.7367], ["O", 0.9977, 0.8719, 0.8977], ["O", 0.4141, 0.2275, 0.903], ["Zr", 0.8264, 0.8503, 0.8671], ["O", 0.8251, 0.1292, 0.9588], ["O", 0.832, 0.9422, 0.7884], ["O", 0.7718, 0.9023, 0.7298], ["O", 0.6073, 0.7075, 0.851], ["O", 0.6548, 0.2491, 0.8887], ["Zr", 0.8494, 0.4088, 0.876], ["O", 0.7355, 0.7662, 0.9079], ["O", 0.9945, 0.6733, 0.7193], ["O", 0.5861, 0.1206, 0.7252], ["O", 0.3276, 0.155, 0.6688], ["Hf", 0.8025, 0.5147, 0.7048], ["Zr", 0.3419, 0.4796, 0.6955], ["Zr", 0.4087, 0.9728, 0.7495], ["O", 0.1506, 0.6561, 0.9055], ["Zr", 0.0687, 0.7528, 0.8792], ["O", 0.0805, 0.2095, 0.7227], ["Zr", 0.7356, 0.2526, 0.7598], ["Zr", 0.9826, 0.3134, 0.7009], ["O", 0.3184, 0.644, 0.6722], ["Zr", 0.6655, 0.0661, 0.8733], ["Hf", 0.1827, 0.1131, 0.7041]]}, "definitions": "The barrier for holes is the channel's valence edge less the insulator's, and that for electrons is the insulator's conduction edge less the channel's. By our own rule, the glass's valence edge passes over one filled level for every 20 anions, which in oxides usually puts it 0.2 to 0.7 eV under the highest, and with nitrogen can put it further. Its conduction edge passes over up to as many empty levels that are spread over fewer than ten atoms.", "notes_on_the_results": {"known_limit": "Against 12 measured cases on GaN and SiC, ten of this method's conduction edges were within about 0.8 eV, as often high as low. MgO's was about 3 eV too low, and that of an oxide of Al and Ti 1.5 eV too high. So a change in the barrier for electrons between insulators was no better than predicting none. "}, "run_times": ["r²SCAN and HSE06 on the channel's crystal (4 atoms): 11 s on 16 vCPUs (Intel Xeon).", "melt, quench and vibrations of the glass with PET-MAD, 6 runs (105 atoms): 776 to 2,480 s each on 4 vCPUs (AMD EPYC, Intel Xeon).", "r²SCAN relaxation of the glass in the DFT code, 6 runs (105 atoms): 126 to 591 s each on 16 vCPUs (AMD EPYC, Intel Xeon).", "levels of the glass in the DFT code, once with HSE06 and twice with dielectric-dependent PBE0, 6 runs (105 atoms): 230 to 538 s each on 16 vCPUs (AMD EPYC, Intel Xeon).", "melt and quench of the insulator on the channel with PET-MAD, 10 runs (282 atoms): 993 to 2,951 s each on 16 vCPUs (AMD EPYC).", "r²SCAN relaxation of the stack in the DFT code, 10 runs (372 atoms): 330 to 698 s each on 16 vCPUs (AMD EPYC, Intel Xeon)."]}